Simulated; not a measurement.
{"material": "monolayer GeS on MoSi₂(110)", "family": "contacts to monolayer semiconductors", "design": {"channel": "GeS", "contact": "MoSi2", "face": null}, "system": "monolayer GeS on MoSi₂(110)", "channel": "GeS", "contact": "MoSi₂", "contact_structure": "C11b", "contact_face": "(110)", "method": "One unstrained sheet on a slab of the contact, relaxed in r²SCAN+rVV10 by our DFT code, with 0.1 eV of Gaussian smearing, from a structure that the learned potential PET-MAD had chosen and relaxed. The free sheet's HSE06 band edges, with spin–orbit shifts from r²SCAN in VASP, are placed by the electrostatic potential at the sheet's innermost atoms. The values are the cells' weighted mean.", "check_against_measurements": {"summary": "Against published spectra of 18 monolayers on clean conductors (such as those of Bruix et al.), hole barriers were 0.20 eV off (root mean square, and 0.64 at worst), and the change from one channel to another 0.13 eV off, while three monolayer transistors' electron barriers (Xing et al. and Liu et al.) were 0.16 to 0.63 eV under the calculated ones. The change from one contact to another is much less sure: in those spectra it was 0.23 eV off, no better than predicting no change (0.20), and in devices, mostly of thicker flakes that were calculated as one sheet, it was 0.34 eV off against 0.42, a gain that rests on one laboratory's series, with only 5 of 14 large calculated changes measured at half their size or more. One more measured contact gave no result, as its relaxation didn't settle. A later comparison, with one spectrum each of MoSSe, WSSe, PtTe₂, phosphorene, arsenene and PbI₂ (such as that of Sakano et al.), was worse: their hole barriers were 0.38 eV off (0.73 for phosphorene), and a change of channel 0.41 eV, against 0.73 for predicting none. Beyond those, only the dichalcogenides of Mo and W, PtSe₂, InSe and GaSe were compared. The other properties, the metallic compounds and most of the other contacts weren't.", "properties": {"electron barrier": {"bar": "missed, with an error of 0.23 eV in a change of contact in spectra, against 0.20 for predicting no change, though it met the bar in devices and, over all the spectra, for a change of channel", "least_change_taken_as_resolved": "0.45 eV"}, "hole barrier": {"bar": "missed, with an error of 0.23 eV in a change of contact in spectra, against 0.20 for predicting no change, though it met the bar in devices and, over all the spectra, for a change of channel", "least_change_taken_as_resolved": "0.45 eV"}}, "failed": {"a barrier's change between two contacts, against spectra": "an error in a change of 0.23 eV, against a bar of 0.40 and 0.20 for predicting no change, though it beat that against devices"}}, "limits": "This is an ideal, clean and static contact to an undoped sheet, unlike a metal that is evaporated straight onto one. The free sheet's edges are moved rigidly, which leaves out the contact's screening of the gap and the mixing of their states. Barriers read from transistors can be far lower. Only pure Fe, Co and Ni have spin, and no charge density wave is looked for, though a contact's free top layer can relax into one. The sheet can shift one thin slab's work function by up to about 0.3 eV.", "caution": "Some of these results are doubtful; see the notes after them.", "definitions": "The electron barrier is the sheet's conduction edge less the Fermi level, and the hole barrier the Fermi level less its valence edge. The spacing is between the two facing planes of atoms. The work of separation parts the two without letting either relax.", "free_sheet": {"structure": "puckered", "lattice_A": [3.532, 4.607], "ionisation_energy_eV": 5.555, "electron_affinity_eV": 3.155}, "values": {"electron_barrier_eV": 0.949, "hole_barrier_eV": 1.45, "work_function_of_slab_underside_eV": 4.147, "vacuum_level_change_on_adding_sheet_eV": 0.101, "rigid_work_of_separation_J_per_m2": 1.403, "spacing_between_outer_planes_A": 2.491}, "cells": [{"contact_thickness": "4 planes", "contact_strains": [0.0191, 0.0177], "area_A2": 146.46, "weight": 0.5, "values": {"electron_barrier_eV": 0.972, "hole_barrier_eV": 1.427, "work_function_of_slab_underside_eV": 4.159, "vacuum_level_change_on_adding_sheet_eV": 0.113, "rigid_work_of_separation_J_per_m2": 1.386, "spacing_between_outer_planes_A": 2.492}, "largest_force_eV_per_A": 0.028, "structure_from_learned_potential": {"cell_A": [[0.0, 4.607, 0.0], [-31.792, 0.0, 0.0], [0.0, 0.0, 26.054]], "symbols": ["Ge", "Ge", "S", "S", "Ge", "Ge", "S", "S", "Ge", "Ge", "S", "S", "Ge", "Ge", "S", "S", "Ge", "Ge", "S", "S", "Ge", "Ge", "S", "S", "Ge", "Ge", "S", "S", "Ge", "Ge", "S", "S", "Ge", "Ge", "S", "S", "Mo", "Mo", "Mo", "Mo", "Mo", "Mo", "Mo", "Mo", "Si", "Si", "Si", "Si", "Si", "Si", "Si", "Si", "Si", "Si", "Si", "Si", "Si", "Si", "Si", "Si", "Mo", "Mo", "Mo", "Mo", "Mo", "Mo", "Mo", "Mo", "Si", "Si", "Si", "Si", "Si", "Si", "Si", "Si", "Si", "Si", "Si", "Si", "Si", "Si", "Si", "Si", "Mo", "Mo", "Mo", "Mo", "Mo", "Mo", "Mo", "Mo", "Si", "Si", "Si", "Si", "Si", "Si", "Si", "Si", "Si", "Si", "Si", "Si", "Si", "Si", "Si", "Si", "Mo", "Mo", "Mo", "Mo", "Mo", "Mo", "Mo", "Mo", "Si", "Si", "Si", "Si", "Si", "Si", "Si", "Si", "Si", "Si", "Si", "Si", "Si", "Si", "Si", "Si"], "positions_A": [[-28.771, -0.444, 16.251], [-26.869, 1.866, 18.631], [-28.619, 0.293, 18.658], [-26.943, 2.641, 16.171], [-24.811, -0.622, 15.996], [-23.438, 1.737, 19.054], [-25.16, 0.243, 18.251], [-23.204, 2.456, 16.795], [-21.595, -0.444, 16.384], [-19.881, 1.818, 18.928], [-21.603, 0.195, 18.816], [-19.875, 2.468, 16.375], [-18.157, -0.441, 16.39], [-16.325, 1.741, 19.052], [-18.155, 0.195, 18.814], [-16.549, 2.464, 16.792], [-14.937, -0.611, 15.995], [-12.894, 1.869, 18.633], [-14.598, 0.245, 18.251], [-12.81, 2.643, 16.168], [-10.986, -0.438, 16.249], [-9.306, 1.816, 19.021], [-11.149, 0.298, 18.67], [-9.367, 2.492, 16.727], [-7.612, -0.614, 16.158], [-5.852, 1.917, 18.979], [-7.555, 0.279, 18.429], [-5.738, 2.601, 16.641], [-4.017, -0.286, 16.351], [-2.15, 1.929, 18.946], [-3.993, 0.414, 18.797], [-2.274, 2.618, 16.6], [-0.369, -0.608, 16.142], [1.319, 1.81, 19.006], [-0.438, 0.286, 18.407], [1.387, 2.494, 16.72], [-0.034, -0.012, 13.686], [-3.965, 2.318, 13.624], [-7.916, -0.014, 13.689], [-11.978, 2.339, 13.694], [-15.816, -0.037, 13.671], [-19.87, 2.298, 13.729], [-23.924, -0.04, 13.673], [-27.765, 2.339, 13.692], [-29.146, 0.053, 13.748], [-1.305, 2.277, 13.673], [-5.269, 0.01, 13.67], [-9.235, 2.284, 13.729], [-13.2, 0.051, 13.615], [-17.184, 2.259, 13.689], [-21.189, 0.015, 13.75], [-25.131, 2.251, 13.638], [-26.54, 0.05, 13.615], [-30.503, 2.286, 13.725], [-2.67, 0.012, 13.655], [-6.638, 2.274, 13.678], [-10.595, 0.049, 13.743], [-14.61, 2.253, 13.635], [-18.548, 0.015, 13.754], [-22.556, 2.256, 13.687], [0.0, 2.303, 11.471], [-3.974, 0.0, 11.471], [-7.948, 2.303, 11.471], [-11.922, 0.0, 11.471], [-15.896, 2.303, 11.471], [-19.87, 0.0, 11.471], [-23.844, 2.303, 11.471], [-27.818, 0.0, 11.471], [-29.128, 2.303, 11.487], [-1.31, 0.0, 11.487], [-5.284, 2.303, 11.487], [-9.258, 0.0, 11.487], [-13.232, 2.303, 11.487], [-17.206, 0.0, 11.487], [-21.18, 2.303, 11.487], [-25.154, 0.0, 11.487], [-26.509, 2.303, 11.487], [-30.483, 0.0, 11.487], [-2.664, 2.303, 11.487], [-6.639, 0.0, 11.487], [-10.613, 2.303, 11.487], [-14.587, 0.0, 11.487], [-18.561, 2.303, 11.487], [-22.535, 0.0, 11.487], [0.0, 0.0, 9.253], [-3.974, 2.303, 9.253], [-7.948, 0.0, 9.253], [-11.922, 2.303, 9.253], [-15.896, 0.0, 9.253], [-19.87, 2.303, 9.253], [-23.844, 0.0, 9.253], [-27.818, 2.303, 9.253], [-29.128, 0.0, 9.212], [-1.31, 2.303, 9.212], [-5.284, 0.0, 9.212], [-9.258, 2.303, 9.212], [-13.232, 0.0, 9.212], [-17.206, 2.303, 9.212], [-21.18, 0.0, 9.212], [-25.154, 2.303, 9.212], [-26.509, 0.0, 9.212], [-30.483, 2.303, 9.212], [-2.664, 0.0, 9.212], [-6.639, 2.303, 9.212], [-10.613, 0.0, 9.212], [-14.587, 2.303, 9.212], [-18.561, 0.0, 9.212], [-22.535, 2.303, 9.212], [0.0, 2.303, 7.08], [-3.974, 0.0, 7.08], [-7.948, 2.303, 7.08], [-11.922, 0.0, 7.08], [-15.896, 2.303, 7.08], [-19.87, 0.0, 7.08], [-23.844, 2.303, 7.08], [-27.818, 0.0, 7.08], [-29.128, 2.303, 7.0], [-1.31, 0.0, 7.0], [-5.284, 2.303, 7.0], [-9.258, 0.0, 7.0], [-13.232, 2.303, 7.0], [-17.206, 0.0, 7.0], [-21.18, 2.303, 7.0], [-25.154, 0.0, 7.0], [-26.509, 2.303, 7.0], [-30.483, 0.0, 7.0], [-2.664, 2.303, 7.0], [-6.639, 0.0, 7.0], [-10.613, 2.303, 7.0], [-14.587, 0.0, 7.0], [-18.561, 2.303, 7.0], [-22.535, 0.0, 7.0]]}, "structure_after_dft": {"cell_A": [[0.0, 4.607, 0.0], [-31.792, 0.0, 0.0], [0.0, 0.0, 26.054]], "symbols": ["Ge", "Ge", "S", "S", "Ge", "Ge", "S", "S", "Ge", "Ge", "S", "S", "Ge", "Ge", "S", "S", "Ge", "Ge", "S", "S", "Ge", "Ge", "S", "S", "Ge", "Ge", "S", "S", "Ge", "Ge", "S", "S", "Ge", "Ge", "S", "S", "Mo", "Mo", "Mo", "Mo", "Mo", "Mo", "Mo", "Mo", "Si", "Si", "Si", "Si", "Si", "Si", "Si", "Si", "Si", "Si", "Si", "Si", "Si", "Si", "Si", "Si", "Mo", "Mo", "Mo", "Mo", "Mo", "Mo", "Mo", "Mo", "Si", "Si", "Si", "Si", "Si", "Si", "Si", "Si", "Si", "Si", "Si", "Si", "Si", "Si", "Si", "Si", "Mo", "Mo", "Mo", "Mo", "Mo", "Mo", "Mo", "Mo", "Si", "Si", "Si", "Si", "Si", "Si", "Si", "Si", "Si", "Si", "Si", "Si", "Si", "Si", "Si", "Si", "Mo", "Mo", "Mo", "Mo", "Mo", "Mo", "Mo", "Mo", "Si", "Si", "Si", "Si", "Si", "Si", "Si", "Si", "Si", "Si", "Si", "Si", "Si", "Si", "Si", "Si"], "positions_A": [[-28.905, -0.427, 16.255], [-27.043, 1.939, 18.57], [-28.846, 0.326, 18.621], [-27.045, 2.717, 16.148], [-24.83, -0.52, 16.049], [-23.558, 1.761, 19.105], [-25.316, 0.288, 18.288], [-23.313, 2.491, 16.853], [-21.711, -0.404, 16.384], [-20.017, 1.844, 18.947], [-21.734, 0.23, 18.832], [-20.018, 2.459, 16.428], [-18.36, -0.463, 16.393], [-16.507, 1.752, 18.998], [-18.313, 0.208, 18.805], [-16.719, 2.473, 16.728], [-15.097, -0.565, 16.008], [-13.062, 1.888, 18.601], [-14.776, 0.242, 18.251], [-12.944, 2.642, 16.123], [-11.141, -0.454, 16.26], [-9.551, 1.777, 19.072], [-11.369, 0.277, 18.728], [-9.597, 2.405, 16.742], [-7.881, -0.673, 16.221], [-6.147, 1.775, 19.069], [-7.857, 0.16, 18.552], [-6.177, 2.388, 16.738], [-4.621, -0.483, 16.258], [-2.606, 1.888, 18.546], [-4.302, 0.282, 18.75], [-2.836, 2.607, 16.121], [-0.486, -0.538, 16.024], [1.045, 1.777, 18.899], [-0.776, 0.262, 18.224], [1.211, 2.51, 16.65], [-0.033, -0.006, 13.652], [-3.873, 2.325, 13.696], [-7.934, -0.062, 13.7], [-11.998, 2.319, 13.691], [-15.828, -0.02, 13.658], [-19.882, 2.336, 13.717], [-23.93, -0.037, 13.689], [-27.771, 2.319, 13.687], [-29.143, 0.047, 13.807], [-1.254, 2.277, 13.668], [-5.248, 0.026, 13.805], [-9.25, 2.248, 13.764], [-13.209, 0.042, 13.635], [-17.18, 2.272, 13.729], [-21.19, 0.043, 13.779], [-25.144, 2.265, 13.655], [-26.566, 0.039, 13.651], [-30.484, 2.281, 13.754], [-2.654, 0.046, 13.629], [-6.625, 2.247, 13.762], [-10.618, 0.02, 13.807], [-14.619, 2.273, 13.652], [-18.528, 0.039, 13.816], [-22.585, 2.252, 13.715], [0.0, 2.303, 11.475], [-3.974, 0.0, 11.475], [-7.948, 2.303, 11.475], [-11.922, 0.0, 11.475], [-15.896, 2.303, 11.475], [-19.87, 0.0, 11.475], [-23.844, 2.303, 11.475], [-27.818, 0.0, 11.475], [-29.128, 2.303, 11.504], [-1.31, 0.0, 11.504], [-5.284, 2.303, 11.504], [-9.258, 0.0, 11.504], [-13.232, 2.303, 11.504], [-17.206, 0.0, 11.504], [-21.18, 2.303, 11.504], [-25.154, 0.0, 11.504], [-26.509, 2.303, 11.504], [-30.483, 0.0, 11.504], [-2.664, 2.303, 11.504], [-6.639, 0.0, 11.504], [-10.613, 2.303, 11.504], [-14.587, 0.0, 11.504], [-18.561, 2.303, 11.504], [-22.535, 0.0, 11.504], [0.0, 0.0, 9.253], [-3.974, 2.303, 9.253], [-7.948, 0.0, 9.253], [-11.922, 2.303, 9.253], [-15.896, 0.0, 9.253], [-19.87, 2.303, 9.253], [-23.844, 0.0, 9.253], [-27.818, 2.303, 9.253], [-29.128, 0.0, 9.225], [-1.31, 2.303, 9.225], [-5.284, 0.0, 9.225], [-9.258, 2.303, 9.225], [-13.232, 0.0, 9.225], [-17.206, 2.303, 9.225], [-21.18, 0.0, 9.225], [-25.154, 2.303, 9.225], [-26.509, 0.0, 9.225], [-30.483, 2.303, 9.225], [-2.664, 0.0, 9.225], [-6.639, 2.303, 9.225], [-10.613, 0.0, 9.225], [-14.587, 2.303, 9.225], [-18.561, 0.0, 9.225], [-22.535, 2.303, 9.225], [0.0, 2.303, 7.08], [-3.974, 0.0, 7.08], [-7.948, 2.303, 7.08], [-11.922, 0.0, 7.08], [-15.896, 2.303, 7.08], [-19.87, 0.0, 7.08], [-23.844, 2.303, 7.08], [-27.818, 0.0, 7.08], [-29.128, 2.303, 7.019], [-1.31, 0.0, 7.019], [-5.284, 2.303, 7.019], [-9.258, 0.0, 7.019], [-13.232, 2.303, 7.019], [-17.206, 0.0, 7.019], [-21.18, 2.303, 7.019], [-25.154, 0.0, 7.019], [-26.509, 2.303, 7.019], [-30.483, 0.0, 7.019], [-2.664, 2.303, 7.019], [-6.639, 0.0, 7.019], [-10.613, 2.303, 7.019], [-14.587, 0.0, 7.019], [-18.561, 2.303, 7.019], [-22.535, 0.0, 7.019]]}}, {"contact_thickness": "5 planes", "contact_strains": [0.0191, 0.0177], "area_A2": 146.46, "weight": 0.5, "values": {"electron_barrier_eV": 0.926, "hole_barrier_eV": 1.473, "work_function_of_slab_underside_eV": 4.135, "vacuum_level_change_on_adding_sheet_eV": 0.088, "rigid_work_of_separation_J_per_m2": 1.42, "spacing_between_outer_planes_A": 2.49}, "largest_force_eV_per_A": 0.062, "structure_from_learned_potential": {"cell_A": [[0.0, 4.607, 0.0], [-31.792, 0.0, 0.0], [0.0, 0.0, 28.31]], "symbols": ["Ge", "Ge", "S", "S", "Ge", "Ge", "S", "S", "Ge", "Ge", "S", "S", "Ge", "Ge", "S", "S", "Ge", "Ge", "S", "S", "Ge", "Ge", "S", "S", "Ge", "Ge", "S", "S", "Ge", "Ge", "S", "S", "Ge", "Ge", "S", "S", "Mo", "Mo", "Mo", "Mo", "Mo", "Mo", "Mo", "Mo", "Si", "Si", "Si", "Si", "Si", "Si", "Si", "Si", "Si", "Si", "Si", "Si", "Si", "Si", "Si", "Si", "Mo", "Mo", "Mo", "Mo", "Mo", "Mo", "Mo", "Mo", "Si", "Si", "Si", "Si", "Si", "Si", "Si", "Si", "Si", "Si", "Si", "Si", "Si", "Si", "Si", "Si", "Mo", "Mo", "Mo", "Mo", "Mo", "Mo", "Mo", "Mo", "Si", "Si", "Si", "Si", "Si", "Si", "Si", "Si", "Si", "Si", "Si", "Si", "Si", "Si", "Si", "Si", "Mo", "Mo", "Mo", "Mo", "Mo", "Mo", "Mo", "Mo", "Si", "Si", "Si", "Si", "Si", "Si", "Si", "Si", "Si", "Si", "Si", "Si", "Si", "Si", "Si", "Si", "Mo", "Mo", "Mo", "Mo", "Mo", "Mo", "Mo", "Mo", "Si", "Si", "Si", "Si", "Si", "Si", "Si", "Si", "Si", "Si", "Si", "Si", "Si", "Si", "Si", "Si"], "positions_A": [[-28.769, -0.44, 18.514], [-26.866, 1.871, 20.881], [-28.617, 0.295, 20.912], [-26.942, 2.644, 18.423], [-24.804, -0.619, 18.247], [-23.438, 1.739, 21.31], [-25.159, 0.247, 20.502], [-23.2, 2.459, 19.052], [-21.59, -0.443, 18.647], [-19.879, 1.821, 21.187], [-21.601, 0.198, 21.075], [-19.874, 2.467, 18.634], [-18.16, -0.44, 18.653], [-16.322, 1.743, 21.307], [-18.153, 0.197, 21.073], [-16.55, 2.467, 19.049], [-14.941, -0.607, 18.246], [-12.894, 1.874, 20.882], [-14.596, 0.25, 20.502], [-12.807, 2.646, 18.42], [-10.983, -0.435, 18.512], [-9.303, 1.817, 21.276], [-11.148, 0.3, 20.924], [-9.365, 2.494, 18.983], [-7.609, -0.611, 18.411], [-5.85, 1.92, 21.236], [-7.553, 0.281, 20.684], [-5.736, 2.603, 18.897], [-4.014, -0.283, 18.61], [-2.146, 1.932, 21.204], [-3.99, 0.417, 21.056], [-2.27, 2.62, 18.859], [-0.367, -0.604, 18.395], [1.32, 1.813, 21.261], [-0.435, 0.288, 20.662], [1.39, 2.497, 18.975], [-0.034, -0.012, 15.936], [-3.966, 2.317, 15.872], [-7.915, -0.015, 15.94], [-11.978, 2.338, 15.942], [-15.816, -0.037, 15.919], [-19.87, 2.298, 15.979], [-23.924, -0.039, 15.922], [-27.765, 2.338, 15.941], [-29.145, 0.053, 16.01], [-1.306, 2.276, 15.934], [-5.269, 0.01, 15.929], [-9.234, 2.284, 15.991], [-13.199, 0.051, 15.874], [-17.183, 2.259, 15.95], [-21.19, 0.015, 16.014], [-25.131, 2.251, 15.897], [-26.54, 0.05, 15.874], [-30.503, 2.286, 15.987], [-2.67, 0.011, 15.916], [-6.637, 2.273, 15.938], [-10.594, 0.049, 16.006], [-14.609, 2.252, 15.894], [-18.546, 0.015, 16.017], [-22.556, 2.256, 15.948], [0.0, 2.303, 13.721], [-3.974, 0.0, 13.721], [-7.948, 2.303, 13.721], [-11.922, 0.0, 13.721], [-15.896, 2.303, 13.721], [-19.87, 0.0, 13.721], [-23.844, 2.303, 13.721], [-27.818, 0.0, 13.721], [-29.128, 2.303, 13.739], [-1.31, 0.0, 13.739], [-5.284, 2.303, 13.739], [-9.258, 0.0, 13.739], [-13.232, 2.303, 13.739], [-17.206, 0.0, 13.739], [-21.18, 2.303, 13.739], [-25.154, 0.0, 13.739], [-26.509, 2.303, 13.739], [-30.483, 0.0, 13.739], [-2.664, 2.303, 13.739], [-6.639, 0.0, 13.739], [-10.613, 2.303, 13.739], [-14.587, 0.0, 13.739], [-18.561, 2.303, 13.739], [-22.535, 0.0, 13.739], [0.0, 0.0, 11.486], [-3.974, 2.303, 11.486], [-7.948, 0.0, 11.486], [-11.922, 2.303, 11.486], [-15.896, 0.0, 11.486], [-19.87, 2.303, 11.486], [-23.844, 0.0, 11.486], [-27.818, 2.303, 11.486], [-29.128, 0.0, 11.477], [-1.31, 2.303, 11.477], [-5.284, 0.0, 11.477], [-9.258, 2.303, 11.477], [-13.232, 0.0, 11.477], [-17.206, 2.303, 11.477], [-21.18, 0.0, 11.477], [-25.154, 2.303, 11.477], [-26.509, 0.0, 11.477], [-30.483, 2.303, 11.477], [-2.664, 0.0, 11.477], [-6.639, 2.303, 11.477], [-10.613, 0.0, 11.477], [-14.587, 2.303, 11.477], [-18.561, 0.0, 11.477], [-22.535, 2.303, 11.477], [0.0, 2.303, 9.259], [-3.974, 0.0, 9.259], [-7.948, 2.303, 9.259], [-11.922, 0.0, 9.259], [-15.896, 2.303, 9.259], [-19.87, 0.0, 9.259], [-23.844, 2.303, 9.259], [-27.818, 0.0, 9.259], [-29.128, 2.303, 9.219], [-1.31, 0.0, 9.219], [-5.284, 2.303, 9.219], [-9.258, 0.0, 9.219], [-13.232, 2.303, 9.219], [-17.206, 0.0, 9.219], [-21.18, 2.303, 9.219], [-25.154, 0.0, 9.219], [-26.509, 2.303, 9.219], [-30.483, 0.0, 9.219], [-2.664, 2.303, 9.219], [-6.639, 0.0, 9.219], [-10.613, 2.303, 9.219], [-14.587, 0.0, 9.219], [-18.561, 2.303, 9.219], [-22.535, 0.0, 9.219], [0.0, 0.0, 7.087], [-3.974, 2.303, 7.087], [-7.948, 0.0, 7.087], [-11.922, 2.303, 7.087], [-15.896, 0.0, 7.087], [-19.87, 2.303, 7.087], [-23.844, 0.0, 7.087], [-27.818, 2.303, 7.087], [-29.128, 0.0, 7.0], [-1.31, 2.303, 7.0], [-5.284, 0.0, 7.0], [-9.258, 2.303, 7.0], [-13.232, 0.0, 7.0], [-17.206, 2.303, 7.0], [-21.18, 0.0, 7.0], [-25.154, 2.303, 7.0], [-26.509, 0.0, 7.0], [-30.483, 2.303, 7.0], [-2.664, 0.0, 7.0], [-6.639, 2.303, 7.0], [-10.613, 0.0, 7.0], [-14.587, 2.303, 7.0], [-18.561, 0.0, 7.0], [-22.535, 2.303, 7.0]]}, "structure_after_dft": {"cell_A": [[0.0, 4.607, 0.0], [-31.792, 0.0, 0.0], [0.0, 0.0, 28.31]], "symbols": ["Ge", "Ge", "S", "S", "Ge", "Ge", "S", "S", "Ge", "Ge", "S", "S", "Ge", "Ge", "S", "S", "Ge", "Ge", "S", "S", "Ge", "Ge", "S", "S", "Ge", "Ge", "S", "S", "Ge", "Ge", "S", "S", "Ge", "Ge", "S", "S", "Mo", "Mo", "Mo", "Mo", "Mo", "Mo", "Mo", "Mo", "Si", "Si", "Si", "Si", "Si", "Si", "Si", "Si", "Si", "Si", "Si", "Si", "Si", "Si", "Si", "Si", "Mo", "Mo", "Mo", "Mo", "Mo", "Mo", "Mo", "Mo", "Si", "Si", "Si", "Si", "Si", "Si", "Si", "Si", "Si", "Si", "Si", "Si", "Si", "Si", "Si", "Si", "Mo", "Mo", "Mo", "Mo", "Mo", "Mo", "Mo", "Mo", "Si", "Si", "Si", "Si", "Si", "Si", "Si", "Si", "Si", "Si", "Si", "Si", "Si", "Si", "Si", "Si", "Mo", "Mo", "Mo", "Mo", "Mo", "Mo", "Mo", "Mo", "Si", "Si", "Si", "Si", "Si", "Si", "Si", "Si", "Si", "Si", "Si", "Si", "Si", "Si", "Si", "Si", "Mo", "Mo", "Mo", "Mo", "Mo", "Mo", "Mo", "Mo", "Si", "Si", "Si", "Si", "Si", "Si", "Si", "Si", "Si", "Si", "Si", "Si", "Si", "Si", "Si", "Si"], "positions_A": [[-28.898, -0.435, 18.5], [-27.032, 1.935, 20.803], [-28.833, 0.318, 20.865], [-27.039, 2.712, 18.389], [-24.8, -0.518, 18.286], [-23.543, 1.758, 21.344], [-25.299, 0.286, 20.52], [-23.29, 2.49, 19.092], [-21.683, -0.408, 18.641], [-20.0, 1.844, 21.197], [-21.719, 0.227, 21.081], [-20.0, 2.456, 18.689], [-18.342, -0.462, 18.644], [-16.49, 1.75, 21.247], [-18.297, 0.206, 21.053], [-16.706, 2.472, 18.978], [-15.093, -0.565, 18.248], [-13.048, 1.884, 20.836], [-14.762, 0.238, 20.491], [-12.93, 2.638, 18.361], [-11.129, -0.458, 18.508], [-9.54, 1.77, 21.316], [-11.357, 0.268, 20.974], [-9.586, 2.402, 18.988], [-7.871, -0.676, 18.465], [-6.137, 1.768, 21.317], [-7.848, 0.152, 20.792], [-6.172, 2.381, 18.985], [-4.615, -0.495, 18.506], [-2.596, 1.878, 20.794], [-4.292, 0.273, 21.007], [-2.833, 2.599, 18.369], [-0.477, -0.548, 18.269], [1.058, 1.768, 21.143], [-0.763, 0.25, 20.468], [1.22, 2.503, 18.895], [-0.032, -0.006, 15.899], [-3.87, 2.327, 15.942], [-7.93, -0.065, 15.948], [-11.998, 2.319, 15.936], [-15.827, -0.021, 15.904], [-19.882, 2.336, 15.963], [-23.932, -0.036, 15.931], [-27.771, 2.32, 15.932], [-29.143, 0.047, 16.057], [-1.252, 2.277, 15.916], [-5.247, 0.03, 16.053], [-9.252, 2.247, 16.012], [-13.21, 0.041, 15.883], [-17.183, 2.272, 15.977], [-21.19, 0.039, 16.038], [-25.145, 2.263, 15.904], [-26.564, 0.039, 15.898], [-30.482, 2.281, 16.004], [-2.651, 0.046, 15.878], [-6.622, 2.245, 16.008], [-10.614, 0.021, 16.056], [-14.618, 2.272, 15.901], [-18.533, 0.039, 16.069], [-22.581, 2.256, 15.965], [0.0, 2.303, 13.724], [-3.974, 0.0, 13.724], [-7.948, 2.303, 13.724], [-11.922, 0.0, 13.724], [-15.896, 2.303, 13.724], [-19.87, 0.0, 13.724], [-23.844, 2.303, 13.724], [-27.818, 0.0, 13.724], [-29.128, 2.303, 13.75], [-1.31, 0.0, 13.75], [-5.284, 2.303, 13.75], [-9.258, 0.0, 13.75], [-13.232, 2.303, 13.75], [-17.206, 0.0, 13.75], [-21.18, 2.303, 13.75], [-25.154, 0.0, 13.75], [-26.509, 2.303, 13.75], [-30.483, 0.0, 13.75], [-2.664, 2.303, 13.75], [-6.639, 0.0, 13.75], [-10.613, 2.303, 13.75], [-14.587, 0.0, 13.75], [-18.561, 2.303, 13.75], [-22.535, 0.0, 13.75], [0.0, 0.0, 11.489], [-3.974, 2.303, 11.489], [-7.948, 0.0, 11.489], [-11.922, 2.303, 11.489], [-15.896, 0.0, 11.489], [-19.87, 2.303, 11.489], [-23.844, 0.0, 11.489], [-27.818, 2.303, 11.489], [-29.128, 0.0, 11.492], [-1.31, 2.303, 11.492], [-5.284, 0.0, 11.492], [-9.258, 2.303, 11.492], [-13.232, 0.0, 11.492], [-17.206, 2.303, 11.492], [-21.18, 0.0, 11.492], [-25.154, 2.303, 11.492], [-26.509, 0.0, 11.492], [-30.483, 2.303, 11.492], [-2.664, 0.0, 11.492], [-6.639, 2.303, 11.492], [-10.613, 0.0, 11.492], [-14.587, 2.303, 11.492], [-18.561, 0.0, 11.492], [-22.535, 2.303, 11.492], [0.0, 2.303, 9.258], [-3.974, 0.0, 9.258], [-7.948, 2.303, 9.258], [-11.922, 0.0, 9.258], [-15.896, 2.303, 9.258], [-19.87, 0.0, 9.258], [-23.844, 2.303, 9.258], [-27.818, 0.0, 9.258], [-29.128, 2.303, 9.229], [-1.31, 0.0, 9.229], [-5.284, 2.303, 9.229], [-9.258, 0.0, 9.229], [-13.232, 2.303, 9.229], [-17.206, 0.0, 9.229], [-21.18, 2.303, 9.229], [-25.154, 0.0, 9.229], [-26.509, 2.303, 9.229], [-30.483, 0.0, 9.229], [-2.664, 2.303, 9.229], [-6.639, 0.0, 9.229], [-10.613, 2.303, 9.229], [-14.587, 0.0, 9.229], [-18.561, 2.303, 9.229], [-22.535, 0.0, 9.229], [0.0, 0.0, 7.09], [-3.974, 2.303, 7.09], [-7.948, 0.0, 7.09], [-11.922, 2.303, 7.09], [-15.896, 0.0, 7.09], [-19.87, 2.303, 7.09], [-23.844, 0.0, 7.09], [-27.818, 2.303, 7.09], [-29.128, 0.0, 7.019], [-1.31, 2.303, 7.019], [-5.284, 0.0, 7.019], [-9.258, 2.303, 7.019], [-13.232, 0.0, 7.019], [-17.206, 2.303, 7.019], [-21.18, 0.0, 7.019], [-25.154, 2.303, 7.019], [-26.509, 0.0, 7.019], [-30.483, 2.303, 7.019], [-2.664, 0.0, 7.019], [-6.639, 2.303, 7.019], [-10.613, 0.0, 7.019], [-14.587, 2.303, 7.019], [-18.561, 0.0, 7.019], [-22.535, 2.303, 7.019]]}}], "notes_on_the_results": {"notes": ["a bond in the sheet has changed by over 10%, so the barriers only say where the free sheet's edges would lie"]}, "run_times": ["starting structure from the learned potential PET-MAD, 2 runs (132 to 156 atoms): 82 to 115 s each on 16 vCPUs (AMD EPYC).", "r²SCAN+rVV10 relaxation in our DFT code, 2 runs (132 to 156 atoms): 1,945 to 5,655 s each on 60 vCPUs (AMD EPYC, Intel Xeon).", "r²SCAN+rVV10 single point in our DFT code, 2 runs (132 to 156 atoms): 149 to 357 s each on 60 vCPUs (AMD EPYC).", "r²SCAN+rVV10 single points on the whole and its two parts in our DFT code, 2 runs (132 to 156 atoms): 188 to 502 s each on 60 vCPUs (AMD EPYC, Intel Xeon)."]}